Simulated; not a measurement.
{"formula": "Sc3N2S", "space_group": "P6_3/mmc", "property": "optical response and colour of a metal", "method": {"name": "r²SCAN", "program": "dft", "known_error": "In our tests on 21 metals, its reflectance near 633 nm missed the measured one by 4 percentage points in the median, but by 19 to 28 in copper, TiN and AuAl₂, and in an earlier test by 38 in VN."}, "notes": ["The spectrum is that of independent particles, without local fields or spin–orbit coupling. The free electrons' damping isn't calculated, but taken as 0.1 eV. The transitions between bands are smeared by 0.1 eV, and their lifetimes, which would smooth peaks and dips, are left out.", "A reflectance is a flat surface's at normal incidence, and the colour is that of its mirror reflection in daylight. They and ε are means over polarisations. The film is free-standing and has that mean ε, and the sunlight is AM1.5G. The sphere is far smaller than the wavelength, and a value for a range is a mean over photon energy. The dip is the lowest clear local minimum from 390 to 750 nm, and its place is only rough.", "The lowest plasmon is taken as the first energy at which ε₁ rises through zero with an ε₂ under 2, or under 5 if that zero is sharp. The strongest peak of energy loss can lie far higher. Over 8 eV ε₁ often grazes zero, so the plasmon can be many eV wide, and another zero could have counted. Its energy hasn't been tested against measurement."], "structure": {"cell": {"a": 3.302, "c": 16.915}, "sites": [["Sc", "2a", 0, 0, 0], ["Sc", "4f", "1/3", "2/3", 0.1447], ["N", "4f", "1/3", "2/3", 0.5784], ["S", "2b", 0, 0, 0.25]], "relaxed_in": "r²SCAN", "starting_structure": "a calculated one from the Open Quantum Materials Database"}, "values": {"unscreened_plasma_energy_of_free_electrons_eV": 3.49, "least_unscreened_plasma_energy_over_polarisations_eV": 0.67, "polarisation_of_plasmon_and_onset": "across c", "lowest_plasmon_eV": 14.38, "interband_onset_eV": 0.81, "reflectance_percent": {"450 nm": 20, "550 nm": 20, "633 nm": 33, "650 nm": 36}, "permittivity_at_633_nm": {"ε1": -1.4, "ε2": 4.0}, "dip_in_reflectance": {"wavelength_nm": 510, "reflectance_percent": 13}, "interband_ε2": {"0.5 eV": 0.0, "0.75 eV": 0.96, "1 eV": 8.3, "1.25 eV": 19, "1.5 eV": 16, "2 eV": 3.4, "3 eV": 2.0, "5 eV": 6.6}, "plasmonic_quality_−ε1/ε2_at_633_nm": 0.35, "colour_CIELAB": {"L*": 53, "a*": 17, "b*": 5, "C*": 18}, "sunlight_absorbed_by_an_opaque_piece_percent": 60, "daylight_through_a_10_nm_film_percent": 79, "width_of_hyperbolic_range_eV": 0.68, "absorption_of_a_small_sphere_in_water_um2_per_um3": {"400 to 700 nm": 15, "700 to 1350 nm": 14}, "mean_interband_ε2_from_800_to_2500_nm": 9.7}, "ground_state": {"method": "r²SCAN", "program": "dft", "energy_above_hull_meV_per_atom": 21, "magnetic_order": "none"}, "notes_on_the_results": {"notes": ["The free electrons' plasma energy is 3.49 eV (4.2 across c and 0.7 along c). The plasmon is given for light polarised across c, where the crystal conducts best. That polarisation's ε₁ first rises through zero at 1.83 eV, but with an ε₂ of 4.1 that is too damped to count as a plasmon. With such a loss a zero counts only if its width is under a fifth of its energy, and this one's width is 1.59 eV. The lowest zero that is sharp, or has little loss, is the plasmon at 14.38 eV. By axis, the lowest plasmons are: none under 8 eV (a zero at 1.83 eV is too damped) across c and 2.36 eV (a zero at 0.10 eV is too damped) along c.", "Up to 8 eV, the mean ε₂ of the transitions between bands has local peaks of 20 at 1.3 eV, 2.9 at 2.8 eV and 8.4 at 3.8 eV. For light polarised across c, the ε₂ of the transitions between bands first reaches 1 at 0.81 eV. A clear window, in which it stays under 1 just above the plasmon, is looked for only where the plasmon lies under 5 eV.", "At 633 nm, by axis, ε is 0.94 + 3.0i across c and −6.1 + 6.1i along c. Depending on the polarisation, it reflects 18% across c and 62% along c, a contrast of 44 points.", "Between 0.5 and 5 eV, a small sphere of it in water absorbs with its most prominent peak at 2.15 eV, where its cross-section for each volume is 30 μm² per μm³ and ε is −2.8 + 3.3i for the polarisation that absorbs most. By 5 eV that cross-section has risen further, to 39. The sphere's plasmon needs ε₁ near −3.5 and a small ε₂.", "From 0.3 eV, the lowest energy that is looked at, to 0.98 eV the crystal is hyperbolic: ε₁ is negative for one polarisation and positive for another, and in both larger in size than ε₂. The loss matters least at 0.64 eV, where ε is −32 + 6.8i across c and 27 + 0.43i along c. Its upper end is set by the negative ε₁, and just beyond it ε is −5.3 + 5.3i across c."]}, "run_times": {"this_property": ["r²SCAN single point with independent-particle optics (12 atoms, 507 k-points, 131 bands, k·p interpolation between the k-points): 64 s on 4 vCPUs (AMD EPYC)."]}}